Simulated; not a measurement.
{"material": "In₀.₁₂₅Al₀.₂₅Ga₀.₆₂₅As₀.₂₅P₀.₂₅Sb₀.₅/Hg₀.₂₅Zn₀.₃₇₅Mg₀.₃₇₅S₀.₄₃₇₅Se₀.₅₆₂₅ on InP(110)", "family": "junctions between semiconductors of different families", "design": {"substrate": "InP", "face": "110", "first": "In0.125Al0.25Ga0.625As0.25P0.25Sb0.5", "second": "Hg0.25Zn0.375Mg0.375S0.4375Se0.5625"}, "junction": "In₀.₁₂₅Al₀.₂₅Ga₀.₆₂₅As₀.₂₅P₀.₂₅Sb₀.₅/Hg₀.₂₅Zn₀.₃₇₅Mg₀.₃₇₅S₀.₄₃₇₅Se₀.₅₆₂₅ on InP(110)", "substrate": "InP", "face": "110", "method": "VASP. Each layer is strained to the substrate's lattice and relaxed in r²SCAN+rVV10. Its band edges are HSE06's, plus the shift that spin–orbit coupling gives the valence edge in r²SCAN. A superlattice of the two, relaxed in r²SCAN, lines them up. An alloy's conduction edge is the centre of its lowest unfolded valley. Its valence edge comes from the centre of its cell's three top levels, split again by the standard three-band formula, with its parents' calculated splitting under this strain and the cell's own strength of spin–orbit coupling.", "check_against_measurements": {"summary": "Against 14 measured junctions between families, the barrier for holes missed by 0.38 eV on average and by up to 0.75. Ten have germanium or its tin alloy as one side, six of them from one laboratory, and all ten steps came out too large in size. Only two join a III–V to a II–VI, and both came out about 0.2 eV too small. The other two, with silicon and copper chloride, came out 0.6 eV too small, and silicon-rich layers were left out of these rules after that was seen. Ten were measured on (001), where the offset depends on the interface's make-up, and all were calculated on (110). Barriers for electrons missed by 0.34 on average, their changes were no better than predicting none, and the gaps weren't scored.", "properties": {"barrier for holes": {"bar": "missed, with values 0.38 eV off on average against a bar of 0.34, though its error in a change is 0.17 where predicting no change has 0.49", "least_change_taken_as_resolved": "0.65 eV"}}, "failed": {"barrier for electrons": "an error in a change of 0.34 eV, against a bar of 0.17 and 0.33 for predicting no change"}}, "limits": "The atoms are at rest and the interfaces abrupt. Each layer is taken as coherent and uniform, whether or not it could be grown so. This method's gaps are mostly too small, by up to about 0.3 eV in cubic III–V compounds, 0.5 in cubic II–VI ones and 0.9 in ZnO, so it can close a narrow gap that is really open. Real interfaces between families mix and dope each other, which is left out. Against the centre of the top levels in cells of 256 atoms, in r²SCAN without spin–orbit coupling, an alloy's valence edge was mostly within 0.04 eV, but up to 0.12 too low in alloys of very unlike anions, whose highest, partly localised level lay up to 0.18 above it. The small cell also mixes the valleys, so the conduction edge can lie 0.3 eV above the cell's lowest level, and is then uncertain by about 0.1.", "definition": "A barrier is the step in energy that a carrier meets in passing from the first layer into the second, as the mean of the superlattice's two interfaces. For electrons it is the second layer's conduction edge less the first's, and for holes the first layer's valence edge less the second's.", "barriers_eV": {"HSE06": {"electrons": -0.562, "holes": 1.171}, "HSE06 with spin–orbit coupling": {"electrons": -0.562, "holes": 1.285}}, "alignment_as_calculated": "of type II, with electrons in the second layer and holes in the first, whose edges lie 0.60 eV apart (within the method's error of touching), though its smaller barrier is near enough to zero for the method's error to change the type", "first_layer": {"material": "In0.125Al0.25Ga0.625As0.25P0.25Sb0.5", "cell": "one special quasirandom structure of 32 atoms", "unstrained_a_by_Vegards_law_A": 5.889, "mean_strain_in_plane_percent": -0.07, "strain_along_growth_axis_percent": 0.12, "mean_tensile_stress_in_plane_GPa": 0.1, "mean_bond_lengths_A": {"Al–As": 2.476, "Al–P": 2.39, "Al–Sb": 2.651, "Ga–As": 2.466, "Ga–P": 2.43, "Ga–Sb": 2.628, "In–As": 2.615, "In–P": 2.548, "In–Sb": 2.752}, "band_gap_eV": {"HSE06": 1.312, "HSE06 with spin–orbit coupling": 1.158}, "HSE06_valleys_above_conduction_edge_eV": {"Γ": [0.0], "L": [0.2, 0.25, 0.22, 0.22], "Δ": [0.4, 0.4, 0.25], "X": [0.46, 0.42, 0.26]}, "splitting_of_top_two_valence_bands_from_its_parents_under_this_strain_eV": 0.006, "small_cells_own_highest_level_above_the_valence_edge_eV": 0.141, "structure_before_relaxing": {"cell_A": [[8.323, 0.0, 0.0], [0.0, 11.77, 0.0], [0.0, 0.0, 8.332]], "symbols": ["Ga", "As", "In", "Sb", "Ga", "Sb", "Al", "P", "In", "P", "Ga", "Sb", "Al", "As", "Al", "P", "Ga", "Sb", "Ga", "Sb", "Ga", "Sb", "Al", "As", "Ga", "P", "Ga", "Sb", "Ga", "Sb", "Ga", "As"], "positions_A": [[0.0, 0.0, 1.041], [0.0, 1.471, 3.124], [2.081, 2.942, 3.124], [2.081, 4.414, 1.041], [0.0, 0.0, 5.207], [0.0, 1.471, 7.29], [2.081, 2.942, 7.29], [2.081, 4.414, 5.207], [0.0, 5.885, 1.041], [0.0, 7.356, 3.124], [2.081, 8.828, 3.124], [2.081, 10.299, 1.041], [0.0, 5.885, 5.207], [0.0, 7.356, 7.29], [2.081, 8.828, 7.29], [2.081, 10.299, 5.207], [4.161, 0.0, 1.041], [4.161, 1.471, 3.124], [6.242, 2.942, 3.124], [6.242, 4.414, 1.041], [4.161, 0.0, 5.207], [4.161, 1.471, 7.29], [6.242, 2.942, 7.29], [6.242, 4.414, 5.207], [4.161, 5.885, 1.041], [4.161, 7.356, 3.124], [6.242, 8.828, 3.124], [6.242, 10.299, 1.041], [4.161, 5.885, 5.207], [4.161, 7.356, 7.29], [6.242, 8.828, 7.29], [6.242, 10.299, 5.207]]}, "structure_after_relaxing": {"cell_A": [[8.323, 0.0, 0.0], [0.0, 11.77, 0.0], [0.0, 0.0, 8.338]], "symbols": ["Ga", "As", "In", "Sb", "Ga", "Sb", "Al", "P", "In", "P", "Ga", "Sb", "Al", "As", "Al", "P", "Ga", "Sb", "Ga", "Sb", "Ga", "Sb", "Al", "As", "Ga", "P", "Ga", "Sb", "Ga", "Sb", "Ga", "As"], "positions_A": [[-0.007, 0.081, 1.157], [-0.074, 1.381, 3.228], [1.992, 2.96, 3.285], [2.142, 4.482, 0.99], [0.025, -0.178, 5.132], [0.019, 1.466, 7.226], [2.093, 3.11, 7.078], [2.058, 4.6, 5.229], [-0.01, 6.168, 1.085], [0.012, 7.434, 3.301], [2.084, 8.722, 3.292], [2.043, 10.223, 1.088], [0.035, 5.927, 5.156], [0.01, 7.431, 7.117], [1.98, 8.879, 7.119], [2.052, 10.223, 5.161], [4.165, -0.031, 1.014], [4.229, 1.355, 3.204], [6.329, 2.902, 3.271], [6.196, 4.395, 1.097], [4.112, -0.291, 5.202], [4.136, 1.434, 7.178], [6.226, 3.041, 7.135], [6.276, 4.502, 5.15], [4.18, 6.056, 1.235], [4.149, 7.362, 3.235], [6.234, 8.675, 3.263], [6.278, 10.203, 1.072], [4.141, 5.849, 5.102], [4.171, 7.374, 7.267], [6.344, 8.83, 7.167], [6.252, 10.214, 5.177]]}}, "second_layer": {"material": "Hg0.25Zn0.375Mg0.375S0.4375Se0.5625", "cell": "one special quasirandom structure of 32 atoms", "unstrained_a_by_Vegards_law_A": 5.763, "mean_strain_in_plane_percent": 2.12, "strain_along_growth_axis_percent": -2.02, "mean_tensile_stress_in_plane_GPa": 2.2, "mean_bond_lengths_A": {"Hg–S": 2.582, "Hg–Se": 2.662, "Mg–S": 2.473, "Mg–Se": 2.575, "Zn–S": 2.388, "Zn–Se": 2.473}, "band_gap_eV": {"HSE06": 1.92, "HSE06 with spin–orbit coupling": 1.88}, "HSE06_valleys_above_conduction_edge_eV": {"Γ": [0.0], "L": [1.46, 1.45, 1.75, 1.81], "X": [1.9, 1.92, 1.87], "Δ": [2.03, 2.06, 1.97]}, "splitting_of_top_two_valence_bands_from_its_parents_under_this_strain_eV": 0.149, "small_cells_own_highest_level_above_the_valence_edge_eV": 0.044, "structure_before_relaxing": {"cell_A": [[8.323, 0.0, 0.0], [0.0, 11.77, 0.0], [0.0, 0.0, 8.048]], "symbols": ["Hg", "S", "Zn", "Se", "Mg", "S", "Zn", "Se", "Zn", "S", "Zn", "Se", "Zn", "Se", "Mg", "Se", "Hg", "S", "Zn", "Se", "Mg", "Se", "Hg", "S", "Hg", "Se", "Mg", "S", "Mg", "Se", "Mg", "S"], "positions_A": [[0.0, 0.0, 1.006], [0.0, 1.471, 3.018], [2.081, 2.942, 3.018], [2.081, 4.414, 1.006], [0.0, 0.0, 5.03], [0.0, 1.471, 7.042], [2.081, 2.942, 7.042], [2.081, 4.414, 5.03], [0.0, 5.885, 1.006], [0.0, 7.356, 3.018], [2.081, 8.828, 3.018], [2.081, 10.299, 1.006], [0.0, 5.885, 5.03], [0.0, 7.356, 7.042], [2.081, 8.828, 7.042], [2.081, 10.299, 5.03], [4.161, 0.0, 1.006], [4.161, 1.471, 3.018], [6.242, 2.942, 3.018], [6.242, 4.414, 1.006], [4.161, 0.0, 5.03], [4.161, 1.471, 7.042], [6.242, 2.942, 7.042], [6.242, 4.414, 5.03], [4.161, 5.885, 1.006], [4.161, 7.356, 3.018], [6.242, 8.828, 3.018], [6.242, 10.299, 1.006], [4.161, 5.885, 5.03], [4.161, 7.356, 7.042], [6.242, 8.828, 7.042], [6.242, 10.299, 5.03]]}, "structure_after_relaxing": {"cell_A": [[8.323, 0.0, 0.0], [0.0, 11.77, 0.0], [0.0, 0.0, 7.985]], "symbols": ["Hg", "S", "Zn", "Se", "Mg", "S", "Zn", "Se", "Zn", "S", "Zn", "Se", "Zn", "Se", "Mg", "Se", "Hg", "S", "Zn", "Se", "Mg", "Se", "Hg", "S", "Hg", "Se", "Mg", "S", "Mg", "Se", "Mg", "S"], "positions_A": [[-0.006, 0.083, 1.057], [-0.026, 1.643, 3.09], [2.053, 2.865, 3.042], [1.924, 4.288, 1.023], [-0.052, 0.042, 4.954], [0.101, 1.505, 6.91], [1.96, 2.918, 6.955], [2.003, 4.387, 4.977], [0.028, 5.898, 1.1], [0.057, 7.309, 3.013], [1.99, 8.706, 3.05], [2.052, 10.158, 1.071], [-0.031, 5.831, 4.884], [-0.04, 7.211, 6.968], [2.036, 8.728, 6.927], [2.043, 10.316, 4.914], [4.185, 0.015, 1.09], [4.192, 1.692, 3.073], [6.275, 2.928, 3.059], [6.369, 4.433, 1.133], [4.214, -0.015, 4.867], [4.042, 1.558, 6.909], [6.311, 2.986, 6.916], [6.339, 4.491, 4.821], [4.089, 5.818, 1.036], [4.129, 7.49, 3.096], [6.357, 8.831, 3.021], [6.28, 10.252, 1.022], [4.221, 5.748, 4.961], [4.209, 7.401, 6.893], [6.294, 8.893, 6.964], [6.275, 10.369, 4.967]]}}, "superlattice_before_relaxing": {"cell_A": [[8.323, 0.0, 0.0], [0.0, 11.77, 0.0], [0.0, 0.0, 32.647]], "symbols": ["Ga", "As", "In", "Sb", "Ga", "Sb", "Al", "P", "In", "P", "Ga", "Sb", "Al", "As", "Al", "P", "Ga", "Sb", "Ga", "Sb", "Ga", "Sb", "Al", "As", "Ga", "P", "Ga", "Sb", "Ga", "Sb", "Ga", "As", "Ga", "As", "In", "Sb", "Ga", "Sb", "Al", "P", "In", "P", "Ga", "Sb", "Al", "As", "Al", "P", "Ga", "Sb", "Ga", "Sb", "Ga", "Sb", "Al", "As", "Ga", "P", "Ga", "Sb", "Ga", "Sb", "Ga", "As", "Hg", "S", "Zn", "Se", "Mg", "S", "Zn", "Se", "Zn", "S", "Zn", "Se", "Zn", "Se", "Mg", "Se", "Hg", "S", "Zn", "Se", "Mg", "Se", "Hg", "S", "Hg", "Se", "Mg", "S", "Mg", "Se", "Mg", "S", "Hg", "S", "Zn", "Se", "Mg", "S", "Zn", "Se", "Zn", "S", "Zn", "Se", "Zn", "Se", "Mg", "Se", "Hg", "S", "Zn", "Se", "Mg", "Se", "Hg", "S", "Hg", "Se", "Mg", "S", "Mg", "Se", "Mg", "S"], "positions_A": [[8.316, 0.081, 1.157], [8.249, 1.381, 3.228], [1.992, 2.96, 3.285], [2.142, 4.482, 0.99], [0.025, 11.592, 5.132], [0.019, 1.466, 7.226], [2.093, 3.11, 7.078], [2.058, 4.6, 5.229], [8.313, 6.168, 1.085], [0.012, 7.434, 3.301], [2.084, 8.722, 3.292], [2.043, 10.223, 1.088], [0.035, 5.927, 5.156], [0.01, 7.431, 7.117], [1.98, 8.879, 7.119], [2.052, 10.223, 5.161], [4.165, 11.739, 1.014], [4.229, 1.355, 3.204], [6.329, 2.902, 3.271], [6.196, 4.395, 1.097], [4.112, 11.479, 5.202], [4.136, 1.434, 7.178], [6.226, 3.041, 7.135], [6.276, 4.502, 5.15], [4.18, 6.056, 1.235], [4.149, 7.362, 3.235], [6.234, 8.675, 3.263], [6.278, 10.203, 1.072], [4.141, 5.849, 5.102], [4.171, 7.374, 7.267], [6.344, 8.83, 7.167], [6.252, 10.214, 5.177], [8.316, 0.081, 9.495], [8.249, 1.381, 11.566], [1.992, 2.96, 11.623], [2.142, 4.482, 9.328], [0.025, 11.592, 13.47], [0.019, 1.466, 15.564], [2.093, 3.11, 15.416], [2.058, 4.6, 13.567], [8.313, 6.168, 9.423], [0.012, 7.434, 11.639], [2.084, 8.722, 11.63], [2.043, 10.223, 9.426], [0.035, 5.927, 13.494], [0.01, 7.431, 15.456], [1.98, 8.879, 15.457], [2.052, 10.223, 13.499], [4.165, 11.739, 9.352], [4.229, 1.355, 11.542], [6.329, 2.902, 11.609], [6.196, 4.395, 9.435], [4.112, 11.479, 13.541], [4.136, 1.434, 15.516], [6.226, 3.041, 15.473], [6.276, 4.502, 13.489], [4.18, 6.056, 9.573], [4.149, 7.362, 11.574], [6.234, 8.675, 11.601], [6.278, 10.203, 9.41], [4.141, 5.849, 13.44], [4.171, 7.374, 15.605], [6.344, 8.83, 15.506], [6.252, 10.214, 13.515], [8.316, 0.083, 17.734], [8.297, 1.643, 19.766], [2.053, 2.865, 19.718], [1.924, 4.288, 17.699], [8.27, 0.042, 21.631], [0.101, 1.505, 23.587], [1.96, 2.918, 23.632], [2.003, 4.387, 21.653], [0.028, 5.898, 17.776], [0.057, 7.309, 19.69], [1.99, 8.706, 19.727], [2.052, 10.158, 17.748], [8.292, 5.831, 21.56], [8.283, 7.211, 23.645], [2.036, 8.728, 23.604], [2.043, 10.316, 21.59], [4.185, 0.015, 17.766], [4.192, 1.692, 19.749], [6.275, 2.928, 19.736], [6.369, 4.433, 17.81], [4.214, 11.755, 21.544], [4.042, 1.558, 23.585], [6.311, 2.986, 23.592], [6.339, 4.491, 21.497], [4.089, 5.818, 17.712], [4.129, 7.49, 19.773], [6.357, 8.831, 19.697], [6.28, 10.252, 17.699], [4.221, 5.748, 21.637], [4.209, 7.401, 23.569], [6.294, 8.893, 23.64], [6.275, 10.369, 21.643], [8.316, 0.083, 25.719], [8.297, 1.643, 27.751], [2.053, 2.865, 27.703], [1.924, 4.288, 25.684], [8.27, 0.042, 29.616], [0.101, 1.505, 31.572], [1.96, 2.918, 31.617], [2.003, 4.387, 29.638], [0.028, 5.898, 25.762], [0.057, 7.309, 27.675], [1.99, 8.706, 27.712], [2.052, 10.158, 25.733], [8.292, 5.831, 29.546], [8.283, 7.211, 31.63], [2.036, 8.728, 31.589], [2.043, 10.316, 29.575], [4.185, 0.015, 25.751], [4.192, 1.692, 27.734], [6.275, 2.928, 27.721], [6.369, 4.433, 25.795], [4.214, 11.755, 29.529], [4.042, 1.558, 31.571], [6.311, 2.986, 31.578], [6.339, 4.491, 29.482], [4.089, 5.818, 25.697], [4.129, 7.49, 27.758], [6.357, 8.831, 27.682], [6.28, 10.252, 25.684], [4.221, 5.748, 29.623], [4.209, 7.401, 31.554], [6.294, 8.893, 31.625], [6.275, 10.369, 29.629]]}, "superlattice_after_relaxing": {"cell_A": [[8.323, 0.0, 0.0], [0.0, 11.77, 0.0], [0.0, 0.0, 32.647]], "symbols": ["Ga", "As", "In", "Sb", "Ga", "Sb", "Al", "P", "In", "P", "Ga", "Sb", "Al", "As", "Al", "P", "Ga", "Sb", "Ga", "Sb", "Ga", "Sb", "Al", "As", "Ga", "P", "Ga", "Sb", "Ga", "Sb", "Ga", "As", "Ga", "As", "In", "Sb", "Ga", "Sb", "Al", "P", "In", "P", "Ga", "Sb", "Al", "As", "Al", "P", "Ga", "Sb", "Ga", "Sb", "Ga", "Sb", "Al", "As", "Ga", "P", "Ga", "Sb", "Ga", "Sb", "Ga", "As", "Hg", "S", "Zn", "Se", "Mg", "S", "Zn", "Se", "Zn", "S", "Zn", "Se", "Zn", "Se", "Mg", "Se", "Hg", "S", "Zn", "Se", "Mg", "Se", "Hg", "S", "Hg", "Se", "Mg", "S", "Mg", "Se", "Mg", "S", "Hg", "S", "Zn", "Se", "Mg", "S", "Zn", "Se", "Zn", "S", "Zn", "Se", "Zn", "Se", "Mg", "Se", "Hg", "S", "Zn", "Se", "Mg", "Se", "Hg", "S", "Hg", "Se", "Mg", "S", "Mg", "Se", "Mg", "S"], "positions_A": [[8.32, 0.131, 1.145], [8.264, 1.503, 3.196], [1.985, 3.122, 3.326], [2.137, 4.473, 0.93], [0.024, 11.722, 5.115], [0.014, 1.601, 7.209], [2.089, 3.243, 7.133], [2.051, 4.736, 5.286], [8.367, 6.198, 1.196], [0.017, 7.581, 3.34], [2.078, 8.893, 3.347], [2.037, 10.269, 1.1], [0.03, 6.067, 5.202], [0.005, 7.556, 7.176], [1.973, 9.008, 7.177], [2.048, 10.358, 5.23], [4.154, 11.777, 1.029], [4.203, 1.48, 3.185], [6.322, 2.982, 3.403], [6.186, 4.551, 1.315], [4.107, 11.616, 5.204], [4.136, 1.569, 7.191], [6.224, 3.176, 7.21], [6.271, 4.633, 5.234], [4.107, 6.108, 1.304], [4.127, 7.501, 3.245], [6.229, 8.835, 3.27], [6.278, 10.273, 1.036], [4.132, 5.98, 5.114], [4.167, 7.51, 7.268], [6.342, 8.962, 7.214], [6.249, 10.341, 5.215], [8.317, 0.216, 9.466], [8.254, 1.51, 11.531], [2.002, 3.085, 11.729], [2.144, 4.593, 9.405], [0.032, 11.699, 13.402], [0.028, 1.642, 15.381], [2.07, 3.282, 15.543], [2.067, 4.757, 13.666], [8.314, 6.285, 9.487], [0.018, 7.578, 11.697], [2.089, 8.863, 11.693], [2.042, 10.356, 9.48], [0.041, 6.096, 13.57], [0.027, 7.406, 15.67], [1.933, 8.957, 15.575], [2.039, 10.33, 13.604], [4.162, 11.87, 9.363], [4.231, 1.458, 11.575], [6.327, 3.021, 11.682], [6.189, 4.521, 9.507], [4.116, 11.598, 13.597], [4.147, 1.663, 15.489], [6.267, 3.212, 15.532], [6.284, 4.659, 13.539], [4.175, 6.189, 9.559], [4.151, 7.504, 11.539], [6.237, 8.82, 11.676], [6.278, 10.337, 9.464], [4.15, 5.988, 13.372], [4.167, 7.56, 15.446], [6.401, 8.897, 15.661], [6.277, 10.318, 13.648], [8.287, 0.112, 17.579], [8.293, 1.516, 19.781], [2.051, 2.703, 19.71], [1.945, 4.292, 17.741], [8.276, -0.087, 21.618], [0.098, 1.351, 23.592], [1.952, 2.771, 23.593], [1.997, 4.255, 21.626], [0.028, 5.941, 17.661], [0.038, 7.189, 19.678], [1.992, 8.545, 19.661], [2.05, 10.086, 17.711], [8.29, 5.701, 21.537], [8.285, 7.103, 23.594], [2.06, 8.595, 23.526], [2.044, 10.182, 21.515], [4.232, 0.027, 17.616], [4.197, 1.581, 19.768], [6.279, 2.801, 19.692], [6.388, 4.323, 17.686], [4.206, 11.626, 21.515], [4.034, 1.41, 23.561], [6.304, 2.835, 23.532], [6.334, 4.369, 21.445], [4.143, 5.898, 17.536], [4.134, 7.345, 19.792], [6.344, 8.689, 19.671], [6.301, 10.107, 17.667], [4.213, 5.607, 21.635], [4.213, 7.244, 23.585], [6.276, 8.765, 23.57], [6.271, 10.249, 21.592], [8.321, -0.077, 25.737], [8.297, 1.488, 27.767], [2.05, 2.711, 27.629], [1.927, 4.158, 25.637], [8.269, -0.056, 29.685], [0.074, 1.356, 31.739], [1.998, 2.745, 31.602], [2.003, 4.191, 29.584], [0.028, 5.767, 25.685], [0.055, 7.156, 27.607], [1.986, 8.559, 27.65], [2.06, 9.997, 25.67], [8.288, 5.619, 29.442], [8.277, 7.231, 31.358], [2.073, 8.658, 31.475], [2.043, 10.222, 29.476], [4.187, -0.137, 25.72], [4.19, 1.558, 27.689], [6.278, 2.791, 27.691], [6.379, 4.282, 25.751], [4.203, 11.637, 29.468], [4.067, 1.34, 31.586], [6.281, 3.011, 31.775], [6.329, 4.305, 29.478], [4.106, 5.682, 25.743], [4.133, 7.335, 27.84], [6.359, 8.682, 27.588], [6.277, 10.101, 25.613], [4.216, 5.558, 29.687], [4.197, 7.217, 31.7], [6.232, 8.762, 31.373], [6.265, 10.285, 29.47]]}, "run_times": ["r²SCAN+rVV10 relaxation of a strained layer in VASP, 2 runs (32 atoms): 2,060 to 3,805 s each on 16 vCPUs (AMD EPYC, Intel Xeon).", "r²SCAN and HSE06 levels of a strained layer in VASP, 2 runs (32 atoms): 2,005 to 2,340 s each on 16 vCPUs (AMD EPYC).", "r²SCAN levels of a strained layer, without and with spin–orbit coupling, in VASP, 2 runs (32 atoms): 756 to 894 s each on 16 vCPUs (AMD EPYC).", "r²SCAN relaxation of the superlattice in VASP (128 atoms): 8,860 s on 60 vCPUs (AMD EPYC)."]}